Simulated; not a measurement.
{"formula": "Sr2Ag7Al3", "space_group": "P2/m", "property": "Bader charges", "method": {"name": "r²SCAN, with Bader's analysis of the density", "program": "our DFT code", "known_error": "In our tests on over 100 crystals, our DFT code's and VASP's mean charges of an element differed by 0.01 e in the median, and by about 0.3 e at most, in perchlorates, where our DFT code's match a calculation with all the electrons."}, "notes": ["Sites are numbered by element in the order of the structure's list, and are given only where an element's atoms differ by 0.05 e or more.", "A Bader charge is not an oxidation state: in a salt it's usually smaller, and in an alloy it also counts how the atoms share the space.", "Our own script averages the atoms' charges, and gives any maximum of the density on a bond between two like atoms of a non-metal or metalloid to those atoms.", "Electrons between the atoms, as in an electride, count as an atom's unless the density has a maximum there."], "values": {"mean_charges_e": {"Sr": 1.4, "Ag": -0.7, "Al": 0.69}, "charges_of_unlike_sites_e": {"Ag1": -0.54, "Ag2": -0.47, "Ag3": -0.71, "Ag4": -0.64, "Ag5": -0.94, "Al1": 0.54, "Al2": 0.77}, "mean_basin_volumes_Å3": {"Sr": 19.4, "Ag": 23.3, "Al": 16.0}}, "structure": {"cell": {"a": 5.812, "b": 4.522, "c": 9.523, "beta": 91.34}, "sites": [["Sr", "2m", 0.2358, 0, 0.7512], ["Ag", "1b", 0, 0.5, 0], ["Ag", "1e", 0.5, 0.5, 0], ["Ag", "1f", 0, 0.5, 0.5], ["Ag", "2m", 0.2549, 0, 0.098], ["Ag", "2m", 0.283, 0, 0.4092], ["Al", "1h", 0.5, 0.5, 0.5], ["Al", "2n", 0.2523, 0.5, 0.2504]], "relaxed_in": "r²SCAN", "starting_structure": "a calculated one, made by putting other elements into a structure from the Materials Project or the Crystallography Open Database and relaxing it with the learned potential PET-OMat"}, "ground_state": {"method": "r²SCAN", "program": "our DFT code", "energy_above_hull_meV_per_atom": 13, "magnetic_order": "none"}, "run_times": {"this_property": ["Our DFT code, r²SCAN single point with Bader charges (12 atoms, 378 k-points): 20 s on 16 vCPUs (AMD EPYC)."]}}